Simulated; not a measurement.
{"formula": "LiBO2", "space_group": "I-42d", "property": "large polarons", "method": {"name": "r²SCAN, by Fröhlich's model and Feynman's solution of it, from the band masses, the Born charges and the vibrations at Γ", "program": "dft", "known_error": "In our tests on six simple semiconductors and halides, the electrons' coupling lay within 20% of the value that follows from measurements in five (listed by Devreese, arXiv:cond-mat/0004497) and was half of it in CuCl (whose measured phonon we took from memory), and holes, edges of d or f bands and compounds of Pb, Bi or Po weren't tested."}, "notes": ["Masses are in electron masses, at the polar phonons' energy from each band edge, and α is the Fröhlich coupling. The model leaves out short-range forces, which can trap a carrier whatever its α.", "Here k is in the reciprocal vectors of the cell that is given.", "The remaining notes are on the crystal's structure and ground state.", "The measured crystal that matches it was made under high pressure, and may be only metastable at normal pressure.", "The gap in r²SCAN is typically 20 to 30% too narrow, by our tests."], "structure": {"cell": {"a": 4.177, "c": 6.535}, "sites": [["Li", "4a", 0, 0, 0], ["B", "4b", 0, 0, 0.5], ["O", "8d", 0.3412, 0.25, 0.125]], "relaxed_in": "r²SCAN", "starting_structure": "a measured one from the Crystallography Open Database"}, "values": {"electron_frohlich_coupling": 1.78, "electron_polaron_binding_meV": 217, "electron_polaron_mass_m_e": 0.76, "hole_frohlich_coupling": 3.32, "hole_polaron_binding_meV": 414, "hole_polaron_mass_m_e": 4.6, "mean_longitudinal_polar_phonon_meV": 118}, "ground_state": {"method": "r²SCAN", "program": "dft", "energy_above_hull_meV_per_atom": 0, "magnetic_order": "none"}, "notes_on_the_results": {"notes": ["ε∞ is 2.81 and ε₀ is 7.66, and 1/ε∞ − 1/ε₀, as a mean over directions, is 0.223. The longitudinal polar modes that screen most lie between 63 and 150 meV.", "Electrons, at Γ: the conductivity mass is 0.54, and α uses ⟨√m⟩² = 0.54. Summed over the polar modes, α is 1.78, and with a mean phonon of 119 meV the length √(ħ/2mω) is 7.7 Å. The polaron is bound by 217 meV, and its mass is 0.76.", "Holes, at the zone-boundary point k = (0.5, 0, 0.5): the conductivity mass is 2.1, and α uses ⟨√m⟩² = 1.9. Summed over the polar modes, α is 3.32, and with a mean phonon of 119 meV the length √(ħ/2mω) is 4.1 Å. The polaron is bound by 414 meV, and its mass is 4.6. So heavy a carrier, with so short a length, may really be a small polaron, which this model doesn't describe. Another valley at Γ, 0.13 eV further from the gap, is left out.", "Each band within 0.12 eV of an edge is calculated out to 0.4 Å⁻¹ from it, and interpolated smoothly between the calculated directions. The conductivity mass is from the carriers' mean squared speed in those bands, by Boltzmann's weights. Their kT is set to two fifths of the phonons' energy, so that a parabolic band's current would be carried at that energy.", "For the coupling and the range of masses, a band is taken as a parabola in each direction, which understates α and the polaron's mass where it flattens further out. Where it doesn't reach the phonons' energy, the parabola is fitted where it comes nearest to that, and is rough. In the coupling, a split-off band counts by its Boltzmann factor at 300 K, or is left out if it's over 0.04 eV away and flat in some direction. A polaron's mass is the conductivity mass times the factor that Feynman's whole solution gives for the ellipsoid that best fits its band."]}, "run_times": {"this_property": ["r²SCAN DFPT Γ-point phonons, permittivity and Born charges with their ground state (8 atoms, 144 k-points, further k-points of its own for the field's response): 16 s on 4 vCPUs (AMD EPYC).", "r²SCAN single point with band energies, 5 runs (8 atoms, 144 k-points): from 3 s (bands at 14 k-points) to 6 s (bands at 105 k-points) on 4 vCPUs (AMD EPYC), summing to 22 s.", "Together these used 2.5 vCPU-minutes."]}}